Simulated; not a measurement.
{"material": "monolayer SnO on CoSi₂(111)", "family": "contacts to monolayer semiconductors", "design": {"channel": "SnO", "contact": "CoSi2", "face": null}, "system": "monolayer SnO on CoSi₂(111)", "channel": "SnO", "contact": "CoSi₂", "contact_structure": "fluorite", "contact_face": "(111)", "method": "One unstrained sheet on a slab of the contact, relaxed in r²SCAN+rVV10 by our DFT code, with 0.1 eV of Gaussian smearing, from a structure that the learned potential PET-MAD had chosen and relaxed. The free sheet's HSE06 band edges, with spin–orbit shifts from r²SCAN in VASP, are placed by the electrostatic potential at the sheet's innermost atoms. The values are the cells' weighted mean.", "check_against_measurements": {"summary": "Against published spectra of 18 monolayers on clean conductors (such as those of Bruix et al.), hole barriers were 0.20 eV off (root mean square, and 0.64 at worst), and the change from one channel to another 0.13 eV off, while three monolayer transistors' electron barriers (Xing et al. and Liu et al.) were 0.16 to 0.63 eV under the calculated ones. The change from one contact to another is much less sure: in those spectra it was 0.23 eV off, no better than predicting no change (0.20), and in devices, mostly of thicker flakes that were calculated as one sheet, it was 0.34 eV off against 0.42, a gain that rests on one laboratory's series, with only 5 of 14 large calculated changes measured at half their size or more. One more measured contact gave no result, as its relaxation didn't settle. A later comparison, with one spectrum each of MoSSe, WSSe, PtTe₂, phosphorene, arsenene and PbI₂ (such as that of Sakano et al.), was worse: their hole barriers were 0.38 eV off (0.73 for phosphorene), and a change of channel 0.41 eV, against 0.73 for predicting none. Beyond those, only the dichalcogenides of Mo and W, PtSe₂, InSe and GaSe were compared. The other properties, the metallic compounds and most of the other contacts weren't.", "properties": {"electron barrier": {"bar": "missed, with an error of 0.23 eV in a change of contact in spectra, against 0.20 for predicting no change, though it met the bar in devices and, over all the spectra, for a change of channel", "least_change_taken_as_resolved": "0.45 eV"}, "hole barrier": {"bar": "missed, with an error of 0.23 eV in a change of contact in spectra, against 0.20 for predicting no change, though it met the bar in devices and, over all the spectra, for a change of channel", "least_change_taken_as_resolved": "0.45 eV"}}, "failed": {"a barrier's change between two contacts, against spectra": "an error in a change of 0.23 eV, against a bar of 0.40 and 0.20 for predicting no change, though it beat that against devices"}}, "limits": "This is an ideal, clean and static contact to an undoped sheet, unlike a metal that is evaporated straight onto one. The free sheet's edges are moved rigidly, which leaves out the contact's screening of the gap and the mixing of their states. Barriers read from transistors can be far lower. Only pure Fe, Co and Ni have spin, and no charge density wave is looked for, though a contact's free top layer can relax into one. The sheet can shift one thin slab's work function by up to about 0.3 eV.", "caution": "Some of these results are doubtful; see the notes after them.", "definitions": "The electron barrier is the sheet's conduction edge less the Fermi level, and the hole barrier the Fermi level less its valence edge. The spacing is between the two facing planes of atoms. The work of separation parts the two without letting either relax.", "free_sheet": {"structure": "litharge type", "lattice_A": [3.755, 3.755], "ionisation_energy_eV": 6.131, "electron_affinity_eV": 2.143}, "values": {"electron_barrier_eV": 1.504, "hole_barrier_eV": 2.484, "work_function_of_slab_underside_eV": 5.321, "vacuum_level_change_on_adding_sheet_eV": -1.632, "rigid_work_of_separation_J_per_m2": 1.248, "spacing_between_outer_planes_A": 2.28}, "cells": [{"contact_thickness": "9 planes", "contact_strains": [0.011, 0.0006], "area_A2": 98.69, "weight": 0.5, "values": {"electron_barrier_eV": 1.497, "hole_barrier_eV": 2.491, "work_function_of_slab_underside_eV": 5.359, "vacuum_level_change_on_adding_sheet_eV": -1.668, "rigid_work_of_separation_J_per_m2": 1.325, "spacing_between_outer_planes_A": 2.267}, "largest_force_eV_per_A": 0.031, "structure_from_learned_potential": {"cell_A": [[3.755, 0.0, 0.0], [0.0, 26.284, 0.0], [0.0, 0.0, 26.132]], "symbols": ["Sn", "Sn", "O", "O", "Sn", "Sn", "O", "O", "Sn", "Sn", "O", "O", "Sn", "Sn", "O", "O", "Sn", "Sn", "O", "O", "Sn", "Sn", "O", "O", "Sn", "Sn", "O", "O", "Si", "Si", "Si", "Si", "Si", "Si", "Si", "Si", "Co", "Co", "Co", "Co", "Co", "Co", "Co", "Co", "Si", "Si", "Si", "Si", "Si", "Si", "Si", "Si", "Si", "Si", "Si", "Si", "Si", "Si", "Si", "Si", "Co", "Co", "Co", "Co", "Co", "Co", "Co", "Co", "Si", "Si", "Si", "Si", "Si", "Si", "Si", "Si", "Si", "Si", "Si", "Si", "Si", "Si", "Si", "Si", "Co", "Co", "Co", "Co", "Co", "Co", "Co", "Co", "Si", "Si", "Si", "Si", "Si", "Si", "Si", "Si"], "positions_A": [[1.889, 10.121, 18.95], [3.767, 11.827, 16.52], [1.89, 11.865, 17.482], [3.766, 10.117, 17.806], [1.891, 13.655, 18.954], [3.764, 15.642, 16.703], [1.889, 15.65, 18.085], [3.767, 13.652, 17.791], [1.89, 17.53, 19.132], [3.765, 19.502, 16.864], [1.887, 19.639, 17.916], [3.766, 17.672, 17.956], [1.887, 21.625, 18.865], [3.764, 23.5, 16.53], [1.888, 23.486, 17.64], [3.765, 21.614, 17.64], [1.889, 25.234, 18.999], [3.765, 27.181, 16.75], [1.889, 27.168, 17.91], [3.766, 25.261, 17.826], [1.889, 29.123, 18.95], [3.766, 30.86, 16.508], [1.889, 30.84, 17.534], [3.766, 29.069, 17.78], [1.888, 32.626, 18.954], [3.763, 34.53, 16.611], [1.889, 34.493, 17.886], [3.766, 32.585, 17.797], [1.88, 22.862, 14.353], [0.001, 19.713, 14.289], [1.879, 16.421, 14.365], [0.001, 13.243, 14.276], [1.878, 9.753, 14.454], [0.002, 6.632, 14.297], [1.88, 3.137, 14.414], [0.003, 0.014, 14.279], [1.878, 20.792, 13.67], [0.001, 17.528, 13.696], [1.879, 14.253, 13.68], [0.002, 10.958, 13.957], [1.88, 7.639, 13.63], [0.002, 4.359, 14.019], [1.881, 1.053, 13.627], [0.003, 24.057, 14.026], [0.002, 21.915, 12.968], [1.88, 18.598, 12.987], [0.003, 15.38, 12.959], [1.879, 12.02, 13.028], [0.003, 8.824, 12.979], [1.88, 5.411, 13.028], [0.004, 2.223, 12.976], [1.88, 25.106, 13.036], [0.0, 24.094, 11.428], [1.877, 20.808, 11.428], [0.0, 17.523, 11.428], [1.877, 14.237, 11.428], [0.0, 10.952, 11.428], [1.877, 7.666, 11.428], [0.0, 4.381, 11.428], [1.877, 1.095, 11.428], [0.0, 21.903, 10.712], [1.877, 18.618, 10.712], [0.0, 15.332, 10.712], [1.877, 12.047, 10.712], [0.0, 8.761, 10.712], [1.877, 5.476, 10.712], [0.0, 2.19, 10.712], [1.877, 25.189, 10.712], [1.877, 22.999, 9.91], [0.0, 19.713, 9.91], [1.877, 16.428, 9.91], [0.0, 13.142, 9.91], [1.877, 9.856, 9.91], [0.0, 6.571, 9.91], [1.877, 3.286, 9.91], [0.0, 0.0, 9.91], [1.877, 25.189, 8.384], [3.755, 21.903, 8.384], [1.877, 18.618, 8.384], [3.755, 15.332, 8.384], [1.877, 12.047, 8.384], [3.755, 8.761, 8.384], [1.877, 5.476, 8.384], [0.0, 2.19, 8.384], [1.877, 22.999, 7.617], [0.0, 19.713, 7.617], [1.877, 16.428, 7.617], [0.0, 13.142, 7.617], [1.877, 9.856, 7.617], [0.0, 6.571, 7.617], [1.877, 3.286, 7.617], [0.0, 0.0, 7.617], [0.0, 24.094, 7.0], [1.877, 20.808, 7.0], [0.0, 17.523, 7.0], [1.877, 14.237, 7.0], [0.0, 10.952, 7.0], [1.877, 7.666, 7.0], [0.0, 4.381, 7.0], [1.877, 1.095, 7.0]]}, "structure_after_dft": {"cell_A": [[3.755, 0.0, 0.0], [0.0, 26.284, 0.0], [0.0, 0.0, 26.132]], "symbols": ["Sn", "Sn", "O", "O", "Sn", "Sn", "O", "O", "Sn", "Sn", "O", "O", "Sn", "Sn", "O", "O", "Sn", "Sn", "O", "O", "Sn", "Sn", "O", "O", "Sn", "Sn", "O", "O", "Si", "Si", "Si", "Si", "Si", "Si", "Si", "Si", "Co", "Co", "Co", "Co", "Co", "Co", "Co", "Co", "Si", "Si", "Si", "Si", "Si", "Si", "Si", "Si", "Si", "Si", "Si", "Si", "Si", "Si", "Si", "Si", "Co", "Co", "Co", "Co", "Co", "Co", "Co", "Co", "Si", "Si", "Si", "Si", "Si", "Si", "Si", "Si", "Si", "Si", "Si", "Si", "Si", "Si", "Si", "Si", "Co", "Co", "Co", "Co", "Co", "Co", "Co", "Co", "Si", "Si", "Si", "Si", "Si", "Si", "Si", "Si"], "positions_A": [[1.879, 10.085, 19.011], [3.756, 11.796, 16.594], [1.879, 11.83, 17.574], [3.756, 10.1, 17.898], [1.878, 13.705, 18.92], [3.754, 15.513, 16.454], [1.879, 15.611, 17.903], [3.756, 13.605, 17.783], [1.878, 17.453, 18.97], [3.756, 19.482, 16.768], [1.879, 19.626, 17.795], [3.756, 17.682, 17.828], [1.879, 21.566, 18.805], [3.756, 23.478, 16.495], [1.878, 23.46, 17.636], [3.756, 21.586, 17.594], [1.879, 25.196, 18.986], [3.756, 27.116, 16.718], [1.879, 27.116, 17.86], [3.756, 25.244, 17.84], [1.878, 29.062, 18.905], [3.755, 30.857, 16.511], [1.878, 30.8, 17.565], [3.756, 28.994, 17.72], [1.878, 32.638, 18.926], [3.756, 34.583, 16.571], [1.878, 34.498, 17.896], [3.756, 32.573, 17.774], [1.878, 22.893, 14.33], [0.001, 19.739, 14.236], [1.878, 16.432, 14.328], [0.0, 13.267, 14.309], [1.878, 9.784, 14.483], [0.0, 6.654, 14.254], [1.878, 3.205, 14.37], [0.0, 0.034, 14.256], [1.878, 20.832, 13.68], [0.0, 17.532, 13.726], [1.878, 14.256, 13.693], [0.0, 10.974, 14.13], [1.878, 7.691, 13.657], [0.001, 4.4, 14.077], [1.878, 1.109, 13.676], [0.0, 24.089, 14.043], [0.0, 21.948, 12.964], [1.878, 18.621, 13.003], [0.0, 15.382, 12.949], [1.878, 12.027, 13.048], [0.0, 8.877, 12.992], [1.878, 5.458, 13.019], [0.0, 2.254, 12.983], [1.878, 25.146, 13.041], [0.0, 24.094, 11.436], [1.877, 20.808, 11.436], [0.0, 17.523, 11.436], [1.877, 14.237, 11.436], [0.0, 10.952, 11.436], [1.877, 7.666, 11.436], [0.0, 4.381, 11.436], [1.877, 1.095, 11.436], [0.0, 21.903, 10.731], [1.877, 18.618, 10.731], [0.0, 15.332, 10.731], [1.877, 12.047, 10.731], [0.0, 8.761, 10.731], [1.877, 5.476, 10.731], [0.0, 2.19, 10.731], [1.877, 25.189, 10.731], [1.877, 22.999, 9.915], [0.0, 19.713, 9.915], [1.877, 16.428, 9.915], [0.0, 13.142, 9.915], [1.877, 9.856, 9.915], [0.0, 6.571, 9.915], [1.877, 3.286, 9.915], [0.0, 0.0, 9.915], [1.877, 25.189, 8.419], [3.755, 21.903, 8.419], [1.877, 18.618, 8.419], [3.755, 15.332, 8.419], [1.877, 12.047, 8.419], [3.755, 8.761, 8.419], [1.877, 5.476, 8.419], [0.0, 2.19, 8.419], [1.877, 22.999, 7.644], [0.0, 19.713, 7.644], [1.877, 16.428, 7.644], [0.0, 13.142, 7.644], [1.877, 9.856, 7.644], [0.0, 6.571, 7.644], [1.877, 3.286, 7.644], [0.0, 0.0, 7.644], [0.0, 24.094, 6.984], [1.877, 20.808, 6.984], [0.0, 17.523, 6.984], [1.877, 14.237, 6.984], [0.0, 10.952, 6.984], [1.877, 7.666, 6.984], [0.0, 4.381, 6.984], [1.877, 1.095, 6.984]]}}, {"contact_thickness": "12 planes", "contact_strains": [0.011, 0.0006], "area_A2": 98.69, "weight": 0.5, "values": {"electron_barrier_eV": 1.512, "hole_barrier_eV": 2.477, "work_function_of_slab_underside_eV": 5.284, "vacuum_level_change_on_adding_sheet_eV": -1.596, "rigid_work_of_separation_J_per_m2": 1.17, "spacing_between_outer_planes_A": 2.293}, "largest_force_eV_per_A": 0.03, "structure_from_learned_potential": {"cell_A": [[3.755, 0.0, 0.0], [0.0, 26.284, 0.0], [0.0, 0.0, 29.178]], "symbols": ["Sn", "Sn", "O", "O", "Sn", "Sn", "O", "O", "Sn", "Sn", "O", "O", "Sn", "Sn", "O", "O", "Sn", "Sn", "O", "O", "Sn", "Sn", "O", "O", "Sn", "Sn", "O", "O", "Si", "Si", "Si", "Si", "Si", "Si", "Si", "Si", "Co", "Co", "Co", "Co", "Co", "Co", "Co", "Co", "Si", "Si", "Si", "Si", "Si", "Si", "Si", "Si", "Si", "Si", "Si", "Si", "Si", "Si", "Si", "Si", "Co", "Co", "Co", "Co", "Co", "Co", "Co", "Co", "Si", "Si", "Si", "Si", "Si", "Si", "Si", "Si", "Si", "Si", "Si", "Si", "Si", "Si", "Si", "Si", "Co", "Co", "Co", "Co", "Co", "Co", "Co", "Co", "Si", "Si", "Si", "Si", "Si", "Si", "Si", "Si", "Si", "Si", "Si", "Si", "Si", "Si", "Si", "Si", "Co", "Co", "Co", "Co", "Co", "Co", "Co", "Co", "Si", "Si", "Si", "Si", "Si", "Si", "Si", "Si"], "positions_A": [[3.767, 23.507, 22.001], [5.64, 25.493, 19.748], [3.762, 25.501, 21.128], [5.643, 23.501, 20.837], [3.765, 27.379, 22.178], [5.641, 29.351, 19.912], [3.762, 29.485, 20.964], [5.64, 27.521, 21.002], [3.763, 31.467, 21.921], [5.639, 33.346, 19.587], [3.763, 33.329, 20.7], [5.64, 31.456, 20.696], [3.764, 35.078, 22.058], [5.64, 37.025, 19.808], [3.764, 37.013, 20.971], [5.64, 35.106, 20.887], [3.764, 38.971, 22.004], [5.642, 40.709, 19.564], [3.764, 40.689, 20.59], [5.641, 38.916, 20.832], [3.764, 42.475, 22.01], [5.635, 44.38, 19.668], [3.763, 44.343, 20.941], [5.641, 42.434, 20.852], [3.763, 46.257, 22.004], [5.643, 47.959, 19.572], [3.765, 47.997, 20.534], [5.64, 46.25, 20.861], [1.877, 23.097, 17.327], [0.0, 19.606, 17.508], [1.88, 16.489, 17.346], [0.001, 12.991, 17.467], [1.88, 9.87, 17.33], [0.002, 6.434, 17.406], [1.878, 3.284, 17.338], [-0.001, -0.011, 17.415], [1.878, 20.813, 17.018], [0.002, 17.494, 16.677], [1.878, 14.215, 17.078], [0.003, 10.908, 16.676], [1.88, 7.628, 17.085], [0.001, 4.364, 16.72], [1.876, 1.098, 16.746], [-0.001, 24.105, 16.729], [0.001, 21.871, 16.082], [1.881, 18.683, 16.032], [0.002, 15.264, 16.084], [1.88, 12.08, 16.031], [0.003, 8.676, 16.091], [1.879, 5.488, 16.022], [0.0, 2.169, 16.043], [1.878, 25.234, 16.012], [0.0, 24.094, 14.478], [1.877, 20.808, 14.478], [0.0, 17.523, 14.478], [1.877, 14.237, 14.478], [0.0, 10.952, 14.478], [1.877, 7.666, 14.478], [0.0, 4.381, 14.478], [1.877, 1.095, 14.478], [0.0, 21.903, 13.772], [1.877, 18.618, 13.772], [0.0, 15.332, 13.772], [1.877, 12.047, 13.772], [0.0, 8.761, 13.772], [1.877, 5.476, 13.772], [0.0, 2.19, 13.772], [1.877, 25.189, 13.772], [1.877, 22.999, 12.983], [0.0, 19.713, 12.983], [1.877, 16.428, 12.983], [0.0, 13.142, 12.983], [1.877, 9.856, 12.983], [0.0, 6.571, 12.983], [1.877, 3.286, 12.983], [0.0, 0.0, 12.983], [1.877, 25.189, 11.454], [3.755, 21.903, 11.454], [1.877, 18.618, 11.454], [3.755, 15.332, 11.454], [1.877, 12.047, 11.454], [3.755, 8.761, 11.454], [1.877, 5.476, 11.454], [0.0, 2.19, 11.454], [1.877, 22.999, 10.694], [0.0, 19.713, 10.694], [1.877, 16.428, 10.694], [0.0, 13.142, 10.694], [1.877, 9.856, 10.694], [0.0, 6.571, 10.694], [1.877, 3.286, 10.694], [0.0, 0.0, 10.694], [0.0, 24.094, 9.915], [1.877, 20.808, 9.915], [0.0, 17.523, 9.915], [1.877, 14.237, 9.915], [0.0, 10.952, 9.915], [1.877, 7.666, 9.915], [0.0, 4.381, 9.915], [1.877, 1.095, 9.915], [0.0, 0.0, 8.383], [1.877, 22.999, 8.383], [0.0, 19.713, 8.383], [1.877, 16.428, 8.383], [0.0, 13.142, 8.383], [1.877, 9.856, 8.383], [0.0, 6.571, 8.383], [1.877, 3.286, 8.383], [0.0, 24.094, 7.614], [1.877, 20.808, 7.614], [0.0, 17.523, 7.614], [1.877, 14.237, 7.614], [0.0, 10.952, 7.614], [1.877, 7.666, 7.614], [0.0, 4.381, 7.614], [1.877, 1.095, 7.614], [1.877, 25.189, 7.0], [3.755, 21.903, 7.0], [1.877, 18.618, 7.0], [3.755, 15.332, 7.0], [1.877, 12.047, 7.0], [3.755, 8.761, 7.0], [1.877, 5.476, 7.0], [0.0, 2.19, 7.0]]}, "structure_after_dft": {"cell_A": [[3.755, 0.0, 0.0], [0.0, 26.284, 0.0], [0.0, 0.0, 29.178]], "symbols": ["Sn", "Sn", "O", "O", "Sn", "Sn", "O", "O", "Sn", "Sn", "O", "O", "Sn", "Sn", "O", "O", "Sn", "Sn", "O", "O", "Sn", "Sn", "O", "O", "Sn", "Sn", "O", "O", "Si", "Si", "Si", "Si", "Si", "Si", "Si", "Si", "Co", "Co", "Co", "Co", "Co", "Co", "Co", "Co", "Si", "Si", "Si", "Si", "Si", "Si", "Si", "Si", "Si", "Si", "Si", "Si", "Si", "Si", "Si", "Si", "Co", "Co", "Co", "Co", "Co", "Co", "Co", "Co", "Si", "Si", "Si", "Si", "Si", "Si", "Si", "Si", "Si", "Si", "Si", "Si", "Si", "Si", "Si", "Si", "Co", "Co", "Co", "Co", "Co", "Co", "Co", "Co", "Si", "Si", "Si", "Si", "Si", "Si", "Si", "Si", "Si", "Si", "Si", "Si", "Si", "Si", "Si", "Si", "Co", "Co", "Co", "Co", "Co", "Co", "Co", "Co", "Si", "Si", "Si", "Si", "Si", "Si", "Si", "Si"], "positions_A": [[3.754, 23.509, 21.977], [5.632, 25.339, 19.556], [3.754, 25.432, 20.978], [5.632, 23.419, 20.842], [3.754, 27.272, 22.062], [5.632, 29.308, 19.862], [3.755, 29.466, 20.898], [5.632, 27.502, 20.92], [3.755, 31.422, 21.859], [5.633, 33.322, 19.542], [3.755, 33.302, 20.652], [5.632, 31.442, 20.647], [3.755, 35.006, 22.062], [5.632, 36.921, 19.805], [3.755, 36.942, 20.948], [5.632, 35.052, 20.928], [3.754, 38.92, 21.931], [5.631, 40.695, 19.515], [3.754, 40.635, 20.556], [5.632, 38.834, 20.738], [3.754, 42.452, 21.96], [5.631, 44.418, 19.649], [3.754, 44.331, 20.972], [5.631, 42.4, 20.806], [3.754, 46.215, 22.073], [5.631, 47.903, 19.63], [3.754, 47.941, 20.6], [5.631, 46.233, 20.967], [1.878, 23.128, 17.367], [0.0, 19.635, 17.496], [1.878, 16.503, 17.302], [0.0, 13.049, 17.37], [1.878, 9.883, 17.324], [0.0, 6.458, 17.343], [1.878, 3.294, 17.316], [0.001, 0.01, 17.348], [1.878, 20.829, 17.11], [0.0, 17.537, 16.701], [1.878, 14.239, 17.05], [0.0, 10.954, 16.723], [1.878, 7.645, 17.057], [0.0, 4.392, 16.732], [1.878, 1.096, 16.763], [0.0, 24.116, 16.746], [0.0, 21.896, 16.085], [1.878, 18.706, 16.024], [0.0, 15.318, 16.054], [1.878, 12.074, 16.013], [0.0, 8.724, 16.081], [1.878, 5.485, 16.003], [0.001, 2.196, 16.037], [1.878, 25.23, 15.988], [0.0, 24.094, 14.482], [1.877, 20.808, 14.482], [0.0, 17.523, 14.482], [1.877, 14.237, 14.482], [0.0, 10.952, 14.482], [1.877, 7.666, 14.482], [0.0, 4.381, 14.482], [1.877, 1.095, 14.482], [0.0, 21.903, 13.769], [1.877, 18.618, 13.769], [0.0, 15.332, 13.769], [1.877, 12.047, 13.769], [0.0, 8.761, 13.769], [1.877, 5.476, 13.769], [0.0, 2.19, 13.769], [1.877, 25.189, 13.769], [1.877, 22.999, 12.996], [0.0, 19.713, 12.996], [1.877, 16.428, 12.996], [0.0, 13.142, 12.996], [1.877, 9.856, 12.996], [0.0, 6.571, 12.996], [1.877, 3.286, 12.996], [0.0, 0.0, 12.996], [1.877, 25.189, 11.458], [3.755, 21.903, 11.458], [1.877, 18.618, 11.458], [3.755, 15.332, 11.458], [1.877, 12.047, 11.458], [3.755, 8.761, 11.458], [1.877, 5.476, 11.458], [0.0, 2.19, 11.458], [1.877, 22.999, 10.71], [0.0, 19.713, 10.71], [1.877, 16.428, 10.71], [0.0, 13.142, 10.71], [1.877, 9.856, 10.71], [0.0, 6.571, 10.71], [1.877, 3.286, 10.71], [0.0, 0.0, 10.71], [0.0, 24.094, 9.937], [1.877, 20.808, 9.937], [0.0, 17.523, 9.937], [1.877, 14.237, 9.937], [0.0, 10.952, 9.937], [1.877, 7.666, 9.937], [0.0, 4.381, 9.937], [1.877, 1.095, 9.937], [0.0, 0.0, 8.413], [1.877, 22.999, 8.413], [0.0, 19.713, 8.413], [1.877, 16.428, 8.413], [0.0, 13.142, 8.413], [1.877, 9.856, 8.413], [0.0, 6.571, 8.413], [1.877, 3.286, 8.413], [0.0, 24.094, 7.654], [1.877, 20.808, 7.654], [0.0, 17.523, 7.654], [1.877, 14.237, 7.654], [0.0, 10.952, 7.654], [1.877, 7.666, 7.654], [0.0, 4.381, 7.654], [1.877, 1.095, 7.654], [1.877, 25.189, 7.007], [3.755, 21.903, 7.007], [1.877, 18.618, 7.007], [3.755, 15.332, 7.007], [1.877, 12.047, 7.007], [3.755, 8.761, 7.007], [1.877, 5.476, 7.007], [0.0, 2.19, 7.007]]}}], "notes_on_the_results": {"notes": ["a bond in the sheet has changed by over 10%, so the barriers only say where the free sheet's edges would lie"]}, "run_times": ["starting structure from the learned potential PET-MAD, 2 runs (100 to 124 atoms): 122 to 129 s each on 16 vCPUs (AMD EPYC).", "r²SCAN+rVV10 relaxation in our DFT code, 2 runs (100 to 124 atoms): 265 to 590 s each on 60 vCPUs (AMD EPYC, Intel Xeon).", "r²SCAN+rVV10 single point in our DFT code, 2 runs (100 to 124 atoms): 213 to 251 s each on 60 vCPUs (AMD EPYC, Intel Xeon).", "r²SCAN+rVV10 single points on the whole and its two parts in our DFT code, 2 runs (100 to 124 atoms): 287 to 383 s each on 60 vCPUs (AMD EPYC, Intel Xeon)."]}